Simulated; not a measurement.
{"material": "amorphous SiO₂/largely crystalline HfO₂ with an oxide layer of 75% Sn and 25% W", "family": "dipole layers between amorphous silica and largely crystalline hafnia", "design": {"dopant": "Sn", "codopant": "W", "share": 25}, "added_cations_1e14_per_cm2": {"Sn": 5.44, "W": 1.81}, "method": "Learned potentials made this structure. NEP89 quenched the two films, and PET-MAD relaxed them, and then, with every mass set to 25 u, melted the middle of the stack at 5000 K, held it at 3200 K for 4.5 ps, cooled it to 1400 K in 9 ps and then to 100 K, and relaxed it. r²SCAN at 500 eV (PAW, Γ point, dipole correction) then relaxed it for up to 12 steps, towards 0.12 eV/Å. Atoms tagged 0 stayed where the potentials put them, and those tagged 2 moved as one body. The undoped stacks' and crystalline oxides' values were calculated beforehand in the DFT code, with the same PAW files. A threshold shift is the vacuum step of a blank, which is the same stack with a layer of HfO₂, less this stack's.", "check_against_measurements": "This method missed its check: for six elements, differences between mean shifts were 0.32 V off, where 0.25 was allowed and predicting no change gives 0.44. That supports a large change's direction, and not its size. The other quantities are unchecked. No measured shift was compared for Sn. No measured shift was compared for W.", "limits": "There is no silicon channel, gate metal or fixed charge, and the layer was put at the interface by hand. The potentials have no explicit long-range electrostatics. PET-MAD's energies favour large dipoles more than r²SCAN's do, so it probably exaggerates differences between layers. The slab's free faces can set its gap. The melt's height is fixed by an assumed volume for each oxide, which the added thickness mostly repeats.", "note": "This is one small glass. Its step scatters from glass to glass by 0.6 to 1.2 V, depending on the layer, so only the mean of many is a prediction. A state's shares are as the DFT code divides it among the atoms, and another division would give other shares.", "zero_of_the_shifts": "The blank only adds HfO₂ to HfO₂, which should shift nothing, yet its vacuum step lies 0.26 ± 0.05 V from that of the stack with no layer, for an unknown cause. So the zero of these shifts is unsure by about that much, and those from the blank were mostly more negative than the measured ones. This layer's mean shift is negative from the blank and positive from the stack with no layer, so the calculation doesn't show which way it moves a threshold.", "threshold_shift_of_all_cells_V": {"mean": -0.111, "standard_error": 0.076, "cells": 116, "mean_from_the_stack_with_no_layer": 0.153}, "r2SCAN": {"vacuum_step_hafnia_less_silica_eV": -1.794, "slab_gap_eV": 2.765, "highest_filled_state_shares": {"O": 0.96, "Si": 0.0, "Hf": 0.03, "Sn": 0.0, "W": 0.01}, "lowest_empty_state_shares": {"O": 0.57, "Si": 0.01, "Hf": 0.03, "Sn": 0.37, "W": 0.01}, "threshold_shift_V": 0.114, "largest_force_left_eV_per_angstrom": 0.105, "dopants": {"Sn": {"effective_coordination_number": 4.63, "oxygen_bond_angstrom": 2.009, "share_of_its_oxygens_on_Si": 0.29, "share_of_its_oxygens_on_Hf": 0.52}, "W": {"effective_coordination_number": 4.18, "oxygen_bond_angstrom": 1.826, "share_of_its_oxygens_on_Si": 0.0, "share_of_its_oxygens_on_Hf": 0.7}}, "Si_O_Si_bridges": 45, "oxygens_on_one_Si": 6, "O_O_bonds": 0}, "structure_from_the_learned_potentials": {"cell_angstrom": [10.5, 10.5, 30.0], "elements": "O O Si O O Si O Si Si O O O Si O O O O O O O O O O Si O O O O O Si Si O Si Si O O O O Si O O O O Si Si O Si Si Si O O Si Si O Si O O O Si O O O Si O Si O O Si O O O Si O O Hf O O O Hf O Hf O O O O O O Hf O O Hf O O O O O Hf O Hf O Hf O Hf O Hf Hf O Hf Hf Hf O Hf O O Hf O O Hf O Hf O Hf O O O O O O O O Hf Hf O Hf O O O O Hf O Hf O O O O O O O O O O Sn O O Sn Sn O W O O O O O Sn Sn O O O Sn W", "tags": "10111001000001111011110001100110010111100010001010000010110100100001101012122121121112211211112112221122221222212121212211221221111211122221121211111111111111111111111111", "positions_angstrom": [[0.279, 9.752, 19.121], [4.267, 9.809, 8.88], [2.493, 0.673, 12.134], [9.999, 3.015, 13.825], [8.424, 1.051, 13.109], [1.011, 0.326, 6.833], [6.202, 9.382, 6.96], [7.572, 0.171, 12.052], [4.406, 6.244, 7.302], [1.91, 1.123, 5.731], [3.037, 5.492, 7.692], [6.726, 3.792, 5.272], [10.164, 8.204, 6.72], [1.038, 6.27, 10.146], [7.479, 3.357, 14.225], [2.144, 9.621, 12.548], [8.361, 3.257, 11.715], [7.624, 4.59, 7.69], [2.413, 8.602, 10.226], [6.556, 9.759, 12.924], [1.254, 1.652, 12.44], [2.719, 0.691, 10.513], [8.337, 10.475, 7.95], [10.288, 6.881, 9.262], [7.386, 8.302, 8.999], [1.782, 3.889, 9.387], [8.433, 9.64, 11.124], [5.408, 3.419, 7.554], [9.9, 5.67, 8.256], [2.968, 8.45, 11.767], [5.88, 8.337, 12.493], [10.489, 1.35, 7.538], [3.357, 1.663, 6.258], [1.564, 4.825, 10.677], [8.288, 2.269, 6.618], [0.581, 4.133, 11.76], [2.984, 4.792, 11.469], [2.036, 3.675, 13.974], [7.98, 8.2, 10.495], [9.252, 4.658, 5.768], [2.946, 2.609, 7.539], [0.332, 9.541, 6.107], [3.788, 1.109, 13.02], [2.288, 4.052, 7.867], [7.985, 3.82, 6.3], [8.599, 2.178, 9.254], [7.591, 2.585, 10.46], [4.647, 9.438, 7.339], [2.758, 9.991, 9.417], [0.233, 6.815, 6.085], [1.908, 10.267, 8.057], [6.268, 4.406, 8.543], [8.918, 1.454, 7.857], [4.84, 5.424, 5.936], [0.88, 3.123, 13.002], [10.433, 8.205, 8.334], [4.546, 8.81, 11.713], [6.517, 3.687, 9.946], [7.622, 9.087, 7.613], [9.216, 7.183, 10.422], [4.16, 0.255, 6.486], [5.475, 5.844, 8.51], [8.552, 2.672, 13.225], [4.175, 7.852, 7.092], [10.364, 5.351, 6.723], [8.543, 8.26, 6.561], [1.026, 4.237, 6.866], [3.753, 5.571, 12.656], [3.927, 5.401, 14.368], [4.233, 2.712, 5.342], [6.864, 1.24, 11.032], [5.255, 3.833, 5.957], [3.619, 7.22, 17.159], [6.568, 0.785, 24.668], [6.92, 2.684, 20.475], [6.571, 4.285, 24.678], [1.317, 0.783, 24.668], [5.438, 4.199, 20.999], [2.613, 9.526, 24.299], [3.236, 4.507, 17.177], [6.742, 6.056, 20.631], [9.338, 2.533, 22.909], [0.778, 7.513, 17.76], [0.201, 0.835, 21.115], [5.451, 7.808, 21.092], [9.01, 7.785, 24.72], [6.616, 6.032, 22.716], [4.104, 4.33, 19.224], [7.906, 0.996, 17.056], [6.613, 9.535, 22.711], [1.422, 6.05, 20.658], [0.227, 7.948, 21.056], [0.366, 2.451, 19.073], [7.99, 7.652, 20.386], [6.617, 2.542, 22.714], [2.727, 7.731, 20.794], [9.672, 4.195, 19.106], [1.365, 6.029, 22.716], [2.615, 2.529, 24.302], [6.569, 7.786, 24.669], [6.903, 9.472, 20.594], [10.184, 6.116, 19.567], [7.864, 9.532, 24.294], [4.085, 9.528, 22.909], [10.451, 0.783, 23.194], [7.866, 2.531, 24.298], [5.328, 0.598, 17.849], [7.865, 6.032, 24.301], [2.614, 6.027, 24.304], [10.45, 7.782, 23.195], [3.758, 7.779, 24.726], [1.649, 9.515, 20.625], [3.763, 4.278, 24.728], [5.514, 0.763, 20.841], [5.199, 7.78, 23.198], [8.255, 5.276, 17.732], [4.088, 6.03, 22.915], [9.475, 0.902, 19.495], [1.317, 7.779, 24.671], [10.454, 4.282, 23.199], [2.726, 4.321, 20.77], [4.124, 7.694, 19.261], [9.01, 0.78, 24.72], [9.336, 9.533, 22.903], [2.713, 0.759, 20.928], [3.758, 0.774, 24.722], [1.368, 2.539, 22.715], [2.738, 6.018, 19.047], [0.223, 4.178, 21.013], [0.592, 4.773, 17.594], [6.884, 9.719, 17.313], [5.204, 4.282, 23.202], [5.276, 4.973, 12.359], [1.669, 2.546, 20.62], [7.976, 0.861, 20.886], [4.09, 2.532, 22.915], [1.363, 9.53, 22.712], [9.013, 4.28, 24.722], [5.199, 0.78, 23.196], [3.146, 9.511, 19.076], [9.678, 8.038, 19.099], [1.32, 4.282, 24.677], [8.747, 6.266, 15.155], [9.338, 6.032, 22.912], [7.994, 4.495, 20.526], [5.66, 7.303, 13.7], [5.993, 0.406, 15.515], [8.381, 2.582, 19.067], [5.821, 3.092, 18.624], [6.857, 7.573, 11.454], [1.691, 6.202, 15.453], [6.262, 2.088, 16.821], [6.128, 5.662, 15.841], [5.151, 3.135, 15.418], [3.105, 3.406, 15.574], [4.154, 0.306, 14.801], [3.224, 2.472, 19.122], [7.752, 6.494, 16.506], [6.348, 8.037, 16.27], [8.492, 8.004, 17.351], [8.236, 9.774, 18.999], [2.982, 1.469, 15.903], [5.821, 8.951, 18.922], [4.102, 0.72, 19.401], [4.602, 7.326, 15.429], [5.416, 6.02, 19.106], [2.98, 7.014, 12.512], [3.656, 8.947, 14.836], [5.955, 4.581, 14.162], [1.756, 6.118, 17.162]]}, "structure_after_r2SCAN": {"cell_angstrom": [10.5, 10.5, 30.0], "elements": "O O Si O O Si O Si Si O O O Si O O O O O O O O O O Si O O O O O Si Si O Si Si O O O O Si O O O O Si Si O Si Si Si O O Si Si O Si O O O Si O O O Si O Si O O Si O O O Si O O Hf O O O Hf O Hf O O O O O O Hf O O Hf O O O O O Hf O Hf O Hf O Hf O Hf Hf O Hf Hf Hf O Hf O O Hf O O Hf O Hf O Hf O O O O O O O O Hf Hf O Hf O O O O Hf O Hf O O O O O O O O O O Sn O O Sn Sn O W O O O O O Sn Sn O O O Sn W", "tags": "10111001000001111011110001100110010111100010001010000010110100100001101012122121121112211211112112221122221222212121212211221221111211122221121211111111111111111111111111", "positions_angstrom": [[-0.136, 10.232, 18.926], [4.267, 9.809, 8.88], [2.424, 0.798, 12.071], [9.88, 3.072, 13.8], [8.237, 1.148, 13.164], [1.011, 0.326, 6.833], [6.202, 9.382, 6.96], [7.5, 0.212, 12.062], [4.406, 6.244, 7.302], [1.91, 1.123, 5.731], [3.037, 5.492, 7.692], [6.726, 3.792, 5.272], [10.164, 8.204, 6.72], [1.048, 6.303, 10.118], [7.364, 3.566, 14.19], [2.079, 9.753, 12.491], [8.288, 3.281, 11.696], [7.624, 4.59, 7.69], [2.336, 8.679, 10.2], [6.458, 9.813, 12.908], [1.158, 1.745, 12.379], [2.704, 0.773, 10.462], [8.337, 10.475, 7.95], [10.288, 6.881, 9.262], [7.386, 8.302, 8.999], [1.769, 3.887, 9.383], [8.393, 9.665, 11.173], [5.408, 3.419, 7.554], [9.9, 5.67, 8.256], [2.882, 8.559, 11.735], [5.788, 8.408, 12.439], [10.489, 1.35, 7.538], [3.357, 1.663, 6.258], [1.493, 4.838, 10.644], [8.288, 2.269, 6.618], [0.448, 4.183, 11.684], [2.874, 4.846, 11.485], [1.861, 3.828, 13.91], [7.966, 8.225, 10.509], [9.252, 4.658, 5.768], [2.946, 2.609, 7.539], [0.332, 9.541, 6.107], [3.702, 1.298, 12.951], [2.288, 4.052, 7.867], [7.985, 3.82, 6.3], [8.599, 2.178, 9.254], [7.562, 2.582, 10.434], [4.647, 9.438, 7.339], [2.759, 10.042, 9.403], [0.233, 6.815, 6.085], [1.908, 10.267, 8.057], [6.268, 4.406, 8.543], [8.918, 1.454, 7.857], [4.84, 5.424, 5.936], [0.741, 3.202, 12.946], [10.433, 8.205, 8.334], [4.467, 8.875, 11.646], [6.484, 3.682, 9.941], [7.622, 9.087, 7.613], [9.21, 7.211, 10.424], [4.16, 0.255, 6.486], [5.475, 5.844, 8.51], [8.412, 2.77, 13.231], [4.175, 7.852, 7.092], [10.364, 5.351, 6.723], [8.543, 8.26, 6.561], [1.026, 4.237, 6.866], [3.599, 5.686, 12.636], [3.706, 5.566, 14.339], [4.233, 2.712, 5.342], [6.824, 1.242, 10.988], [5.255, 3.833, 5.957], [3.257, 7.612, 17.009], [6.082, 1.278, 24.5], [6.493, 3.201, 20.35], [6.085, 4.777, 24.51], [0.83, 1.275, 24.501], [4.977, 4.681, 20.858], [2.126, 10.018, 24.132], [2.91, 4.928, 17.046], [6.307, 6.542, 20.484], [8.852, 3.025, 22.741], [0.42, 7.949, 17.601], [-0.292, 1.32, 20.922], [4.979, 8.297, 20.923], [8.523, 8.277, 24.553], [6.13, 6.524, 22.549], [3.68, 4.796, 19.105], [7.691, 1.377, 17.12], [6.126, 10.027, 22.543], [1.002, 6.523, 20.501], [-0.232, 8.452, 20.881], [-0.071, 2.911, 18.88], [7.55, 8.1, 20.249], [6.131, 3.034, 22.547], [2.261, 8.215, 20.621], [9.274, 4.673, 18.962], [0.878, 6.521, 22.549], [2.128, 3.021, 24.135], [6.082, 8.278, 24.502], [6.447, 9.935, 20.442], [9.773, 6.591, 19.42], [7.378, 10.024, 24.127], [3.598, 10.02, 22.741], [9.964, 1.275, 23.027], [7.379, 3.023, 24.131], [5.032, 1.038, 17.805], [7.379, 6.524, 24.134], [2.127, 6.519, 24.136], [9.964, 8.274, 23.028], [3.272, 8.271, 24.559], [1.193, 10.014, 20.456], [3.276, 4.77, 24.561], [5.023, 1.193, 20.728], [4.713, 8.272, 23.031], [7.942, 5.756, 17.604], [3.601, 6.522, 22.748], [8.984, 1.381, 19.225], [0.83, 8.271, 24.504], [9.967, 4.775, 23.031], [2.26, 4.786, 20.618], [3.696, 8.162, 19.112], [8.523, 1.272, 24.552], [8.85, 10.025, 22.736], [2.255, 1.24, 20.765], [3.271, 1.266, 24.554], [0.881, 3.031, 22.548], [2.344, 6.475, 18.906], [-0.234, 4.644, 20.85], [0.242, 5.223, 17.477], [6.561, 10.047, 17.19], [4.718, 4.774, 23.035], [5.136, 5.109, 12.36], [1.194, 2.999, 20.456], [7.489, 1.35, 20.63], [3.603, 3.024, 22.748], [0.877, 10.022, 22.545], [8.526, 4.772, 24.555], [4.712, 1.272, 23.029], [2.745, 9.991, 18.918], [9.286, 8.506, 18.948], [0.834, 4.774, 24.509], [8.402, 6.672, 14.956], [8.851, 6.524, 22.745], [7.554, 4.991, 20.402], [5.485, 7.417, 13.667], [5.836, 0.73, 15.509], [7.934, 3.127, 18.898], [5.413, 3.555, 18.528], [6.802, 7.624, 11.453], [1.374, 6.602, 15.298], [6.055, 2.473, 16.861], [5.871, 5.947, 15.798], [4.995, 3.434, 15.399], [2.94, 3.736, 15.515], [4.005, 0.601, 14.772], [2.788, 2.939, 18.97], [7.451, 6.928, 16.342], [5.992, 8.346, 16.177], [8.176, 8.486, 17.125], [7.836, 10.142, 18.901], [2.848, 1.792, 15.858], [5.428, 9.336, 18.733], [3.674, 1.204, 19.244], [4.301, 7.55, 15.322], [4.995, 6.481, 18.959], [2.852, 7.13, 12.482], [3.526, 9.245, 14.722], [5.861, 4.826, 14.144], [1.401, 6.552, 17.016]]}, "run_times": ["melt and quench of 2 cells with the learned potential PET-MAD, 64 runs (170 atoms): 2,104 to 5,144 s each on 4 vCPUs (AMD EPYC, Intel Xeon).", "r²SCAN relaxation, 128 runs (170 atoms): 124 to 938 s each on 16 vCPUs (AMD EPYC, Intel Xeon).", "HSE06 single point, 3 runs (170 atoms): 432 to 1,078 s each on 16 vCPUs (AMD EPYC, Intel Xeon)."]}